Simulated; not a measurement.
{"material": "amorphous Ta₅₄Nb₄₆ oxide", "family": "optical oxide films and glasses", "design": {"base": "Ta", "second": "Nb", "second_percent": 46, "third": null, "third_percent": 0, "fourth": null, "fourth_percent": 0}, "nominal_atomic_percent": {"Nb": 13.14, "O": 71.43, "Ta": 15.43}, "method": "One cell of this glass, which learned potentials quenched from the melt and DFT then relaxed. One cell's values scatter about the glass's. Springs kept the hot anions from pairing. So fast a quench leaves more disorder than a real glass has, and the composition may really crystallise or unmix. VASP then calculated the cells in r²SCAN+rVV10 at one k-point, without spin. A cell counts as relaxed if no force is over 0.15 eV/Å. A learned potential proposes how the ions follow a strain or a field, and directions in which it slides are pinned. That can leave one cell's modulus a fifth too high. The moduli are Voigt's averages, an upper bound. Neighbours are counted within 1.32 times the cation's usual distance to its three nearest anions, and their means are over the cations. The mean bond length averages each kind of bond's median. The formation energy is from the elements' crystals and molecules, whose runs had their own cutoff and k-meshes, with no correction. The electrons' responses are plain r²SCAN's. The spectrum is of independent electrons on a finer mesh, with the empty bands raised by HSE06's shift. Tauc's line is fitted where α is 30,000 to 200,000 per cm, and no gap is given where it ends well below the cells' lowest transitions. The index is at 633 nm, from ε∞ in a finite field, with that spectrum's dispersion.", "check_against_measurements": {"summary": "Against measurements on dense films and bulk glasses of oxides and oxynitrides, this method's mean error, and its root-mean-square error in a change, were: density 1% low and 5% (45 cases); Young's modulus 18% low and 21% (29 cases); index 1% high and 3% (34 cases); dielectric constant κ 3% low and 37% (76 cases); Tauc gap 13% low and 23% (31 cases, and 1 with no value). Over amorphous materials of all sorts, they were 1% high and 2% for 50 bond lengths, and 1% high and 13% for 53 coordination numbers. No formation energy or thermal conductivity was compared.", "properties": {"density": {"bar": "met", "least_change_taken_as_resolved": "12%"}, "Young's modulus": {"bar": "missed, with an error in a change of 21% (23% among films), against a bar of 11% and 64% for predicting no change", "least_change_taken_as_resolved": "26%"}, "refractive index": {"bar": "missed, with an error in a change of 4.1% among films, against a bar of 3.5% and 19% for predicting no change", "least_change_taken_as_resolved": "7%"}, "dielectric constant κ": {"bar": "missed, with an error in a change of 37% (45% among films), against a bar of 15% and 90% for predicting no change", "least_change_taken_as_resolved": "57%"}, "Tauc gap": {"bar": "missed, with an error in a change of 23%, against a bar of 9% and 39% for predicting no change", "least_change_taken_as_resolved": "26%"}, "mean bond length": {"bar": "missed, with an error in a change of 2.7% among films, against a bar of 2% and 22% for predicting no change", "least_change_taken_as_resolved": "4%"}, "mean coordination number": {"bar": "missed, with an error in a change of 13% (15% among films), against a bar of 10% and 69% for predicting no change", "least_change_taken_as_resolved": "17%"}}}, "atoms_in_the_cell": {"Nb": 13, "O": 70, "Ta": 15}, "density_g_per_cm3": 5.528, "youngs_modulus_gpa": 66.275, "mean_coordination": 5.607, "mean_bond_length_angstrom": 1.966, "formation_energy_ev_per_atom": -2.914, "static_dielectric_constant": 18.94, "refractive_index": 2.061, "tauc_gap_ev": 4.46, "bulk_modulus_gpa": 48.667, "shear_modulus_gpa": 26.03, "electronic_dielectric_constant": 4.049, "hse06_gap_between_levels_at_gamma_ev": 4.444, "failures": [], "structure_from_the_learned_potential": {"cubic_cell_side_angstrom": 11.492, "positions_angstrom": {"Nb": [[1.957, 9.07, 10.768], [11.375, 2.584, 0.266], [1.455, 2.415, 5.943], [3.797, 9.181, 3.097], [8.609, 4.076, 0.064], [10.979, 7.308, 4.867], [4.255, 1.438, 10.149], [0.198, 10.693, 4.726], [0.74, 7.438, 1.917], [6.426, 9.3, 1.605], [9.505, 10.369, 6.89], [5.35, 8.586, 9.556], [5.333, 4.023, 0.604]], "O": [[0.554, 1.954, 7.53], [5.524, 4.381, 2.427], [10.305, 9.3, 5.42], [6.505, 4.918, 10.959], [10.338, 7.454, 1.21], [10.501, 11.203, 8.35], [7.863, 8.209, 2.239], [6.094, 1.613, 7.155], [6.419, 4.333, 7.747], [4.634, 10.75, 6.306], [2.636, 10.675, 0.154], [2.518, 7.92, 2.419], [0.163, 8.522, 3.522], [2.497, 7.495, 6.78], [5.891, 6.871, 9.235], [2.496, 3.956, 4.976], [11.451, 11.28, 3.016], [8.409, 6.379, 8.019], [9.178, 7.018, 4.371], [5.115, 3.198, 5.084], [7.578, 11.068, 1.53], [2.708, 3.75, 2.639], [7.006, 2.818, 0.748], [11.464, 3.307, 2.178], [11.227, 1.446, 10.186], [0.702, 10.524, 9.999], [2.453, 10.567, 2.861], [5.135, 8.041, 2.18], [9.307, 2.246, 0.485], [4.764, 0.092, 8.923], [10.941, 5.976, 3.121], [5.207, 10.442, 2.565], [2.181, 5.799, 9.453], [11.015, 6.519, 9.311], [3.203, 2.387, 6.869], [0.163, 3.369, 4.833], [1.429, 5.14, 7.106], [4.027, 5.915, 4.34], [6.239, 9.116, 11.266], [4.267, 2.545, 0.307], [1.501, 8.42, 8.977], [11.237, 7.137, 6.71], [0.772, 9.239, 0.933], [4.698, 2.841, 9.111], [2.163, 10.958, 7.694], [10.547, 0.198, 5.783], [8.396, 6.532, 10.531], [1.489, 9.637, 5.625], [10.423, 4.369, 11.467], [8.513, 0.245, 10.319], [8.358, 5.251, 1.666], [3.725, 8.485, 10.655], [4.122, 4.98, 6.914], [9.755, 9.073, 10.4], [7.772, 10.985, 6.655], [8.38, 3.94, 9.694], [9.226, 8.834, 7.887], [1.352, 5.601, 1.647], [2.4, 1.311, 9.776], [1.416, 7.239, 11.436], [6.521, 9.732, 8.607], [3.884, 8.857, 4.909], [10.746, 11.245, 0.636], [4.099, 8.872, 8.121], [1.26, 1.434, 1.025], [1.221, 6.156, 4.601], [1.336, 3.678, 11.093], [1.505, 0.843, 5.06], [5.9, 0.713, 11.103], [3.895, 5.274, 0.194]], "Ta": [[4.932, 3.198, 7.046], [2.103, 5.373, 11.27], [0.917, 4.359, 3.357], [10.225, 10.888, 10.417], [4.186, 4.182, 3.765], [1.06, 6.749, 8.175], [5.976, 11.258, 7.458], [7.211, 5.373, 9.041], [1.2, 11.116, 1.481], [9.108, 6.778, 2.402], [1.03, 0.547, 8.745], [9.423, 7.466, 9.32], [2.756, 5.811, 5.916], [7.574, 0.946, 0.316], [3.116, 9.531, 6.65]]}}, "structure_relaxed_by_dft": {"cubic_cell_side_angstrom": 11.484, "positions_angstrom": {"Nb": [[1.953, 9.067, 10.776], [11.358, 2.574, 0.274], [1.454, 2.412, 5.944], [3.77, 9.216, 3.108], [8.601, 4.127, 0.035], [10.97, 7.295, 4.862], [4.254, 1.422, 10.142], [0.229, 10.659, 4.709], [0.745, 7.431, 1.923], [6.41, 9.342, 1.616], [9.51, 10.329, 6.876], [5.379, 8.601, 9.552], [5.329, 4.03, 0.585]], "O": [[0.543, 1.97, 7.531], [5.509, 4.369, 2.41], [10.295, 9.276, 5.414], [6.455, 4.938, 10.894], [10.332, 7.436, 1.206], [10.536, 11.144, 8.361], [7.843, 8.237, 2.233], [6.097, 1.59, 7.161], [6.425, 4.321, 7.706], [4.612, 10.761, 6.278], [2.641, 10.646, 0.245], [2.509, 7.928, 2.393], [0.148, 8.528, 3.525], [2.502, 7.485, 6.787], [5.928, 6.891, 9.217], [2.491, 3.965, 4.972], [11.383, 11.307, 3.027], [8.429, 6.382, 8.021], [9.16, 7.013, 4.364], [5.11, 3.175, 5.081], [7.553, 11.105, 1.561], [2.677, 3.744, 2.627], [7.014, 2.86, 0.712], [11.436, 3.325, 2.155], [11.211, 1.423, 10.17], [0.74, 10.532, 10.041], [2.348, 10.54, 2.956], [5.106, 8.086, 2.168], [9.312, 2.266, 0.48], [4.772, 0.065, 8.926], [10.929, 5.974, 3.14], [5.146, 10.482, 2.571], [2.194, 5.789, 9.425], [11.025, 6.496, 9.314], [3.188, 2.388, 6.864], [0.165, 3.373, 4.828], [1.436, 5.14, 7.075], [4.054, 5.885, 4.337], [6.244, 9.14, 11.27], [4.269, 2.55, 0.298], [1.515, 8.422, 8.965], [11.225, 7.123, 6.703], [0.74, 9.227, 0.941], [4.704, 2.816, 9.086], [2.161, 10.935, 7.694], [10.6, 0.163, 5.817], [8.444, 6.442, 10.56], [1.477, 9.581, 5.642], [10.419, 4.379, 11.437], [8.508, 0.245, 10.308], [8.317, 5.271, 1.663], [3.728, 8.517, 10.618], [4.125, 4.966, 6.926], [9.77, 9.056, 10.402], [7.774, 10.944, 6.622], [8.357, 3.916, 9.667], [9.229, 8.83, 7.908], [1.333, 5.588, 1.628], [2.405, 1.286, 9.761], [1.402, 7.235, 11.418], [6.568, 9.734, 8.618], [3.874, 8.833, 4.907], [10.726, 11.238, 0.646], [4.148, 8.847, 8.088], [1.249, 1.432, 1.039], [1.248, 6.173, 4.565], [1.321, 3.661, 11.069], [1.523, 0.842, 5.058], [5.915, 0.741, 11.094], [3.87, 5.273, 0.194]], "Ta": [[4.928, 3.18, 7.037], [2.084, 5.365, 11.248], [0.911, 4.365, 3.353], [10.217, 10.886, 10.401], [4.178, 4.145, 3.754], [1.071, 6.744, 8.162], [5.977, 11.227, 7.439], [7.202, 5.364, 9.006], [1.145, 11.102, 1.498], [9.081, 6.792, 2.399], [1.016, 0.55, 8.73], [9.435, 7.439, 9.35], [2.785, 5.807, 5.902], [7.591, 0.976, 0.324], [3.117, 9.522, 6.657]]}}, "run_times": ["melt and quench on the learned potential PET-MAD-S 1.6, 5 runs (98 atoms): 6,275 to 10,199 s each on 4 vCPUs (AMD EPYC).", "r²SCAN+rVV10 relaxation in VASP, 6 runs (98 atoms): 433 to 1,455 s each on 16 vCPUs (AMD EPYC, Intel Xeon).", "r²SCAN response to a field in VASP, 4 runs (98 atoms): 1,919 to 2,686 s each on 16 vCPUs (AMD EPYC, Intel Xeon).", "r²SCAN+rVV10 force constants in VASP, 4 runs (98 atoms): 536 to 1,220 s each on 16 vCPUs (AMD EPYC, Intel Xeon).", "r²SCAN+rVV10 elastic constants in VASP, 6 runs (98 atoms): 798 to 1,574 s each on 16 vCPUs (AMD EPYC, Intel Xeon).", "HSE06 levels in VASP, 4 runs (98 atoms): 212 to 529 s each on 16 vCPUs (AMD EPYC, Intel Xeon).", "r²SCAN optical spectrum in VASP, 4 runs (98 atoms): 709 to 977 s each on 16 vCPUs (AMD EPYC).", "r²SCAN response to a field in VASP (again, by damped steps, as the Born charges had missed their sum rule) (98 atoms): 2,412 s on 16 vCPUs (Intel Xeon).", "melt and quench on the learned potential PET-MAD-S 1.6 (with VASP's single points, to correct its pressure) (98 atoms): 3,563 s on 4 vCPUs (Intel Xeon)."]}